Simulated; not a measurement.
{"formula": "LiSrBS3", "space_group": "Pnma", "property": "phonon spectrum", "method": {"name": "harmonic phonons by finite displacements in r²SCAN", "program": "Our DFT code for the forces and phonopy 4.13 for the interpolation, with our own scripts for the force constants and sums", "known_error": "In our tests of r²SCAN, 11 of 136 crystals with a measured structure had an imaginary mode, and in 7 crystals whose lowest mode was at 20i to 73i cm⁻¹, VASP's lay within 9 cm⁻¹ of it."}, "notes": ["The force constants are from frozen waves at 8 distinct wavevectors, on a superlattice that is at least 14 Å across.", "The LO–TO splitting is from Born charges and ε∞ found by perturbation theory in our DFT code with r²SCAN.", "The optical frequencies at Γ are without the shift of the longitudinal modes.", "The zone's boundary is listed only where a wave doubles the cell.", "The dispersion's lines are in the reciprocal axes of the conventional cell, and run from Γ up to the wave that doubles the primitive cell. A point with * is interpolated, which is least sure for the lowest branches, and can make a real mode imaginary. At ζ = 0 the longitudinal modes have their shift for that direction.", "A negative frequency is an imaginary one.", "Wavevectors q are in the reciprocal axes of the conventional cell.", "The remaining notes are on the crystal's structure and ground state.", "The gap in r²SCAN is typically 20 to 30% too narrow, by our tests."], "caution": "Some of these results are doubtful; see the notes after them.", "structure": {"cell": {"a": 7.554, "b": 9.118, "c": 7.071}, "sites": [["Li", "4a", 0, 0, 0], ["Sr", "4c", 0.1422, 0.25, 0.4725], ["B", "4c", 0.2135, 0.25, 0.0385], ["S", "4c", 0.023, 0.25, 0.878], ["S", "8d", 0.1969, 0.5793, 0.6321]], "relaxed_in": "r²SCAN", "starting_structure": "a measured one from the Crystallography Open Database"}, "values": {"has_imaginary_modes": true, "most_imaginary_frequency_cm-1": -65, "most_imaginary_at": "Γ", "highest_frequency_cm-1": 869, "optical_frequencies_at_gamma_cm-1": [-65, -61, -51, -19, 69, 74, 77, 79, 83, 91, 102, 102, 110, 115, 127, 136, 138, 140, 140, 145, 145, 146, 149, 151, 152, 152, 156, 157, 160, 160, 168, 169, 180, 198, 198, 200, 201, 251, 254, 269, 271, 274, 274, 280, 285, 301, 302, 309, 310, 411, 412, 413, 417, 448, 448, 450, 450, 482, 484, 486, 489, 809, 813, 819, 822, 827, 838, 842, 844], "highest_longitudinal_frequency_at_gamma_cm-1": 869, "frequencies_at_zone_boundary_cm-1": {"q = (0, 1/2, 1/2)": [-61, -61, -29, -29, 68, 68, 68, 68, 75, 75, 95, 95, 104, 104, 112, 112, 119, 119, 123, 123, 136, 136, 138, 138, 148, 148, 157, 157, 158, 158, 161, 161, 164, 164, 174, 174, 193, 193, 210, 210, 262, 262, 265, 265, 274, 274, 277, 277, 306, 306, 307, 307, 415, 415, 417, 417, 450, 450, 450, 450, 483, 483, 488, 488, 812, 812, 825, 825, 831, 831, 849, 849], "q = (1/2, 0, 1/2)": [-58, -58, -43, -43, 73, 73, 74, 74, 76, 76, 83, 83, 109, 109, 114, 114, 115, 115, 130, 130, 132, 132, 144, 144, 152, 152, 153, 153, 161, 161, 163, 163, 164, 164, 170, 170, 194, 194, 194, 194, 253, 253, 272, 272, 279, 279, 282, 282, 302, 302, 310, 310, 413, 413, 416, 416, 450, 450, 451, 451, 485, 485, 486, 486, 810, 810, 822, 822, 832, 832, 855, 855], "q = (1/2, 1/2, 0)": [-52, -52, -52, -52, 65, 65, 65, 65, 83, 83, 83, 83, 110, 110, 110, 110, 126, 126, 126, 126, 138, 138, 138, 138, 147, 147, 147, 147, 160, 160, 160, 160, 170, 170, 170, 170, 201, 201, 201, 201, 264, 264, 264, 264, 276, 276, 276, 276, 307, 307, 307, 307, 417, 417, 417, 417, 450, 450, 450, 450, 485, 485, 485, 485, 815, 815, 815, 815, 847, 847, 847, 847], "q = (0, 0, 1/2)": [-51, -51, -33, -33, 52, 52, 56, 56, 84, 84, 98, 98, 101, 101, 103, 103, 113, 113, 131, 131, 134, 134, 148, 148, 152, 152, 153, 153, 158, 158, 158, 158, 167, 167, 177, 177, 194, 194, 213, 213, 253, 253, 271, 271, 272, 272, 281, 281, 301, 301, 311, 311, 413, 413, 413, 413, 449, 449, 451, 451, 484, 484, 488, 488, 811, 811, 826, 826, 832, 832, 848, 848], "q = (0, 1/2, 0)": [-51, -51, -27, -27, 45, 45, 54, 54, 77, 77, 77, 77, 100, 100, 107, 107, 120, 120, 131, 131, 140, 140, 142, 142, 148, 148, 149, 149, 158, 158, 160, 160, 168, 168, 175, 175, 196, 196, 206, 206, 262, 262, 268, 268, 273, 273, 276, 276, 307, 307, 307, 307, 411, 411, 429, 429, 449, 449, 449, 449, 483, 483, 487, 487, 816, 816, 826, 826, 832, 832, 852, 852], "q = (1/2, 0, 0)": [-51, -51, -45, -45, 51, 51, 63, 63, 81, 81, 94, 94, 98, 98, 102, 102, 116, 116, 132, 132, 135, 135, 145, 145, 146, 146, 155, 155, 161, 161, 164, 164, 169, 169, 170, 170, 198, 198, 202, 202, 253, 253, 272, 272, 280, 280, 283, 283, 302, 302, 314, 314, 413, 413, 419, 419, 449, 449, 450, 450, 484, 484, 487, 487, 807, 807, 820, 820, 836, 836, 859, 859], "q = (1/2, 1/2, 1/2)": [-50, -50, -50, -50, 77, 77, 77, 77, 85, 85, 85, 85, 104, 104, 104, 104, 127, 127, 127, 127, 140, 140, 140, 140, 149, 149, 149, 149, 161, 161, 161, 161, 169, 169, 169, 169, 197, 197, 197, 197, 264, 264, 264, 264, 276, 276, 276, 276, 306, 306, 306, 306, 416, 416, 416, 416, 450, 450, 450, 450, 485, 485, 485, 485, 814, 814, 814, 814, 845, 845, 845, 845]}, "dispersion_cm-1": {"(ζ, 0, 0)": {"ζ = 0": [-65, -51, -48, -19, 0, 0, 0, 69, 74, 77, 79, 83, 91, 102, 102, 110, 115, 131, 136, 138, 140, 140, 145, 145, 149, 151, 152, 152, 156, 157, 160, 160, 168, 169, 172, 180, 198, 200, 201, 213, 251, 254, 271, 274, 274, 280, 284, 285, 301, 302, 310, 319, 411, 412, 413, 429, 448, 448, 450, 450, 482, 484, 486, 489, 809, 813, 819, 822, 827, 838, 844, 869], "ζ = 1/4*": [-60, -51, -48, -21, 26, 34, 57, 69, 70, 76, 78, 88, 95, 100, 101, 110, 123, 124, 135, 137, 137, 138, 142, 145, 146, 146, 154, 156, 159, 160, 161, 161, 167, 170, 171, 175, 197, 199, 200, 209, 252, 253, 271, 273, 276, 281, 284, 284, 302, 302, 311, 317, 412, 413, 413, 425, 449, 449, 450, 450, 483, 485, 485, 488, 807, 811, 819, 822, 828, 842, 847, 866], "ζ = 1/2": [-51, -51, -45, -45, 51, 51, 63, 63, 81, 81, 94, 94, 98, 98, 102, 102, 116, 116, 132, 132, 135, 135, 145, 145, 146, 146, 155, 155, 161, 161, 164, 164, 169, 169, 170, 170, 198, 198, 202, 202, 253, 253, 272, 272, 280, 280, 283, 283, 302, 302, 314, 314, 413, 413, 419, 419, 449, 449, 450, 450, 484, 484, 487, 487, 807, 807, 820, 820, 836, 836, 859, 859]}, "(0, ζ, 0)": {"ζ = 0": [-61, -51, -24, -19, 0, 0, 0, 69, 74, 77, 79, 83, 91, 102, 102, 110, 124, 127, 136, 138, 140, 140, 145, 145, 146, 149, 151, 152, 152, 156, 157, 160, 160, 168, 178, 180, 198, 198, 200, 201, 251, 254, 269, 274, 274, 280, 280, 285, 301, 302, 309, 310, 411, 412, 417, 440, 448, 448, 450, 450, 482, 484, 486, 489, 809, 819, 822, 827, 838, 842, 844, 853], "ζ = 1/4*": [-59, -45, -37, -14, 23, 28, 45, 61, 75, 78, 79, 88, 89, 100, 102, 111, 121, 125, 131, 137, 138, 138, 147, 147, 148, 150, 151, 151, 154, 155, 158, 160, 160, 171, 175, 178, 197, 197, 203, 204, 256, 257, 267, 273, 274, 277, 278, 280, 304, 304, 309, 310, 411, 412, 421, 437, 448, 448, 450, 450, 483, 484, 486, 488, 811, 820, 821, 829, 834, 836, 849, 853], "ζ = 1/2": [-51, -51, -27, -27, 45, 45, 54, 54, 77, 77, 77, 77, 100, 100, 107, 107, 120, 120, 131, 131, 140, 140, 142, 142, 148, 148, 149, 149, 158, 158, 160, 160, 168, 168, 175, 175, 196, 196, 206, 206, 262, 262, 268, 268, 273, 273, 276, 276, 307, 307, 307, 307, 411, 411, 429, 429, 449, 449, 449, 449, 483, 483, 487, 487, 816, 816, 826, 826, 832, 832, 852, 852]}, "(0, 0, ζ)": {"ζ = 0": [-65, -61, -19, 0, 0, 0, 40, 69, 74, 77, 79, 83, 91, 102, 109, 110, 115, 127, 136, 138, 140, 140, 145, 146, 149, 151, 152, 152, 156, 156, 157, 160, 168, 169, 172, 180, 198, 198, 201, 239, 251, 254, 269, 271, 274, 274, 280, 285, 301, 302, 309, 312, 412, 412, 413, 417, 448, 449, 450, 450, 482, 484, 486, 489, 809, 813, 819, 822, 827, 842, 844, 857], "ζ = 1/4*": [-61, -55, -35, 27, 29, 30, 56, 67, 73, 80, 85, 88, 91, 103, 106, 110, 114, 125, 135, 135, 136, 138, 139, 150, 150, 152, 152, 155, 155, 159, 160, 162, 162, 170, 174, 179, 196, 196, 202, 232, 251, 253, 270, 271, 272, 277, 277, 284, 301, 302, 310, 311, 412, 412, 413, 416, 448, 449, 451, 451, 483, 484, 487, 488, 807, 818, 821, 822, 827, 840, 843, 854], "ζ = 1/2": [-51, -51, -33, -33, 52, 52, 56, 56, 84, 84, 98, 98, 101, 101, 103, 103, 113, 113, 131, 131, 134, 134, 148, 148, 152, 152, 153, 153, 158, 158, 158, 158, 167, 167, 177, 177, 194, 194, 213, 213, 253, 253, 271, 271, 272, 272, 281, 281, 301, 301, 311, 311, 413, 413, 413, 413, 449, 449, 451, 451, 484, 484, 488, 488, 811, 811, 826, 826, 832, 832, 848, 848]}}, "density_of_states": {"bin_width_cm-1": 50, "percent_of_modes": [1, 11, 18, 17, 2, 11, 6, 0, 9, 8, 0, 0, 0, 0, 0, 0, 10, 2], "percent_imaginary": 5.4}, "mean_frequency_cm-1": null, "zero_point_energy_meV_per_atom": null, "vibrational_entropy_J_per_K_mol_atoms": null, "isochoric_heat_capacity_J_per_K_mol_atoms": null}, "ground_state": {"method": "r²SCAN", "program": "our DFT code", "energy_above_hull_meV_per_atom": 0, "magnetic_order": "none"}, "notes_on_the_results": {"notes": ["There are imaginary modes at 8 of the 8 wavevectors that were calculated. The lowest calculated mode is 65i cm⁻¹ at Γ. It has 73% of its kinetic energy on Li and 19% on S. Li moves furthest. So the crystal would distort at 0 K, unless zero-point motion prevents it. Heat can make such a structure stable, which harmonic phonons can't show.", "The sums over the modes don't count as values, since they need every mode to be real. With every imaginary mode, which is 5.4% of all, taken as a real one of the same size, the sums over the zone give a mean frequency of 283 cm⁻¹, a zero-point energy of 52.7 meV per atom, and at 298 K an entropy of 27.7 and a heat capacity of 20.6 J/(K·mol of atoms). The lowest gap in the spectrum runs from 180 to 193 cm⁻¹."]}, "run_times": {"this_property": ["Our DFT code, r²SCAN single point (24 atoms, 32 k-points): 20 s on 4 vCPUs (AMD EPYC).", "Our DFT code, r²SCAN single point, 94 runs: from 10 s (24 atoms, 32 k-points) to 35 s (48 atoms, 16 k-points) on 16 vCPUs, summing to 32 min.", "Our DFT code, r²SCAN DFPT permittivity and Born charges with their ground state (24 atoms, 36 k-points, further k-points of its own for the field's response): 14 s on 16 vCPUs (AMD EPYC).", "phonopy, phonon spectrum and thermal properties from given force constants (24 atoms): 8 s on 4 vCPUs (Intel Xeon).", "phonopy, phonon density of states from given force constants (24 atoms): 2 s on 4 vCPUs (Intel Xeon).", "phonopy, phonon dispersion from given force constants (24 atoms): 2 s on 4 vCPUs (Intel Xeon).", "Together these used 8.6 vCPU-hours."]}}